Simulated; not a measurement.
{"reaction": "[MnCl₃(H₂O)₂]⁻ + Cl⁻ ⇌ [MnCl₄]²⁻ + 2 H₂O", "what": "Binding of Cl⁻, to give Mn(II) with 4 × chloride, at a net charge of −2", "ligand": {"name": "chloride", "as_a_neutral_molecule": "HCl", "SMILES_without_its_movable_protons,_and_with_its_donors_numbered": "[Cl-:1]"}, "about": "An equilibrium in water at 25 °C and infinite dilution, of the sort that decides what wet etches, cleans and polishes dissolve and keep in solution. A complex here has one central atom, and is given in its lowest form found, with whatever number of bound waters that has. Ions and ligands are crossed to fill series, so many of these species would really precipitate, polymerise or react further, or form too slowly to be seen, and none of that is considered.", "series": ["Binding of Cl⁻, to give M(II) with 4 × chloride, at a net charge of −2", "Binding of L, with a charge of −1, to give Mn(II) with 4 × L, at a net charge of −2", "Binding of Cl⁻, to give Mn(II) with n × chloride, at a net charge of +2 − n"], "method": {"solvent": "There are two models of the water, both inside a continuum. The fuller one gives each solute 12 explicit outer waters, beyond any that are bound to its centre. The other has no outer waters. The continuum has no hydrogen bonds, and hydrates small or highly charged ions too weakly, so without outer waters a reaction that neutralises charge is often too favourable by many powers of ten.", "structures": "The learned potential OrbMol-v2, with a cheap continuum and corrections from DFT, searched the number of bound waters, the donors, the protons' places, the shape and the conformation. The lowest forms were then relaxed in B3LYP-D4 by PySCF, in C-PCM water with SMD's radii, with def2-SVP on H to F, def2-TZVP on heavier atoms (less the main groups' f functions), and diffuse functions on N, chalcogens and halogens. They were ranked by their free energy in ωB97M-V, the main method, less 8 kJ/mol for each bound water, which is our estimate of its gain from outer waters. The lowest was given outer waters, as were any close second and any likely form with one or two more bound waters, which may last only among outer ones. The lowest of those was then taken, by that method and the potential's vibrations, or by DFT's own where those were in doubt. It's used in every method. The model with no outer waters uses the form from which that cluster was begun, which needn't be its own lowest. Except under its clusters, a species is described below as it is with no outer waters.", "outer_waters": "The learned potential searched about 250 arrangements of the outer waters on that form, and B3LYP-D4 relaxed the whole of the likeliest cluster in which the solute keeps its protons and ligands. Its vibrations are from one-sided differences of DFT's forces, less the potential's estimate of their anharmonic error. A solute X has the chemical potential of X(H₂O)₁₂, less that of (H₂O)₁₂ at a twelfth of the liquid's concentration. One minimum so stands for the liquid's many arrangements. Bound waters may come off as it relaxes, which leaves more than 12 outer ones, and those further ones are subtracted at water's own chemical potential. The solute's conformation isn't searched again among the waters, so it may keep an inner hydrogen bond that they would really open. A free ligand, or an ion with only water's ligands, usually has the mean of two or three independent searches. Any CCSD(T) value with outer waters is ωB97M-V's, plus what CCSD(T) changes in the reaction without them, in which each proton is for this counted as H₃O⁺ less H₂O. There is none if a species has another form among the waters.", "free_energies": "All methods share the terms for nuclear motion: a rigid rotor with B3LYP-D4's unscaled harmonic vibrations, from differences of its forces, with Grimme's free-rotor entropy for modes under about 100 cm⁻¹. Small imaginary wavenumbers, which waters' nearly free turns often give, count as real. The terms include the spin's multiplicity and the symmetry number, which for a complex and its clusters is that of its donors on the nearest ideal polyhedron, halved if it's chiral and its ligand isn't. A linear complex has the whole molecule's, if that is larger. Other forms, conformers and orbital degeneracy aren't counted. Solutes are at 1 mol/L, and water is the pure liquid.", "stand_ins": "So it searched again, with a closed-shell element standing in for the centre, for the forms and outer waters of [MnCl₃(H₂O)₂]⁻, and for the forms and outer waters of [MnCl₄]²⁻. DFT relaxed both results with the real element, and the second was taken if it was clearly lower or a new form.", "energies": "Final energies are single points by PySCF, in the def2-TZVPD basis with density fitting, in SMD's continuum of water at 25 °C, with SMD18's radii for Br and I and at least 2 Å for each metal. Elements past Kr have def2's scalar-relativistic core potentials, and there is no other relativity, no spin–orbit coupling and no counterpoise correction. The second continuum is C-PCM, with 1.2 times the van der Waals radii (1.32 Å for H, and at least 2.4 Å for metals) and no surface tensions. The values in a vacuum are on the same structures. There most ions with two or more negative charges don't bind their last electrons, which only the basis holds in. Open shells are unrestricted. Several fillings of the centre's open shell were tried where its levels lie close.", "water": "With outer waters, a water molecule's chemical potential is the step from (H₂O)₁₂ to (H₂O)₁₃, by the means of about 16 searches of each. Without them, it's that of one molecule in the continuum, at 55.34 mol/L.", "properties": "Charges, spins and Wiberg's bond orders are of ωB97M-V's orbitals in SMD, in intrinsic atomic orbitals that are built on the free atoms' Hartree–Fock orbitals. The frontier levels are that calculation's too, where the lowest empty one is often a diffuse state, and the dipole is about the centre of mass.", "tests": "Of 464 species that were searched again with twice the starts, 13 came out over 14 kJ/mol lower with outer waters, which is 2.5 powers of ten in a constant, and 13 as much higher. The largest fall was 25 kJ/mol. Of 925 searches of outer waters on ions that had several, 1 ended over 25 kJ/mol above their middle one, or the lower of two. Such a stray is left out, but wouldn't be noticed in a complex with a ligand, which nearly always has only one. In 189 reactions with no outer waters, ωB97M-V/def2-QZVPPD was 2.9 kJ/mol from the main method on average (4.2% of their free energies' mean size). In 189 reactions with no outer waters, ωB97M-V by Psi4 was 0.9 kJ/mol from the main method on average (1.3% of their free energies' mean size).", "runs": "The runs below include those on rival forms, whose warnings needn't apply to the forms that are used."}, "results": [{"model": "with 12 outer waters", "equation": "[MnCl₃(H₂O)₂]⁻ + Cl⁻ ⇌ [MnCl₄]²⁻ + 2 H₂O", "known_error": "Against 553 binding constants that were measured, or follow from measured constants, ωB97M-V's values with 12 outer waters were 2.5 powers of ten off on average (50% of their mean size), with a mean error of +1.8. The other methods' average misses were: PBE0-D3(BJ) 3.3, r²SCAN-D4 2.9, CCSD(T) 2.5 (on 131). Between like-charged cases that differ only in the ion or the ligand, the 2741 changes were off by 67% of their measured mean size, and 92% of the 1754 of a power of ten or more had the right sign. Within one oxidation state, the 2708 changes were off by 67% of their measured mean size, and 92% of the 1736 of a power of ten or more had the right sign. The check of ωB97M-V, whose marks were 2 powers of ten, 50% and 85%, was missed. For the 270 with a ligand that we class, like this one, as binding by one donor, the mean error was +0.3, with a standard deviation of 1.9. For the 12 with this case's charges, the mean error was −0.8, with a standard deviation of 2.0. For the 22 with this ion, the mean error was +1.9, with a standard deviation of 3.3. For the 39 with this ligand, the mean error was −1.0, with a standard deviation of 2.0.", "scatter": "Independent searches of one solute's outer waters scatter by about 6 kJ/mol, which here is a standard deviation of about 1.5 in the value.", "log₁₀ K of binding": {"ωB97M-V": -4.1, "PBE0-D3(BJ)": -2.6, "r²SCAN-D4": -4.6}, "agreement": "The 3 methods agree in sign, and span 2.0, or 49% of ωB97M-V's value. They share the structures and the model of the water, whose errors aren't in that spread."}, {"model": "with no outer waters", "equation": "[MnCl₃(H₂O)₂]⁻ + Cl⁻ ⇌ [MnCl₄]²⁻ + 2 H₂O", "known_error": "Against 553 binding constants that were measured, or follow from measured constants, ωB97M-V's values with no outer waters were 9.3 powers of ten off on average (185% of their mean size), with a mean error of +9.3. The other methods' average misses were: PBE0-D3(BJ) 10.0, r²SCAN-D4 10.1, LC-ωPBE-D3(BJ) 10.4, CCSD(T) 9.1 (on 188). Between like-charged cases that differ only in the ion or the ligand, the 2741 changes were off by 121% of their measured mean size, and 93% of the 1754 of a power of ten or more had the right sign. Within one oxidation state, the 2708 changes were off by 120% of their measured mean size, and 93% of the 1736 of a power of ten or more had the right sign. The check of ωB97M-V, whose marks were 2 powers of ten, 50% and 85%, was missed. For the 270 with a ligand that we class, like this one, as binding by one donor, the mean error was +6.9, with a standard deviation of 5.1. For the 12 with this case's charges, the mean error was +3.5, with a standard deviation of 5.4. For the 22 with this ion, the mean error was +7.7, with a standard deviation of 5.3. For the 39 with this ligand, the mean error was +8.3, with a standard deviation of 4.2.", "log₁₀ K of binding": {"ωB97M-V": 5.8, "PBE0-D3(BJ)": 6.7, "r²SCAN-D4": 6.3, "LC-ωPBE-D3(BJ)": 7.2}, "agreement": "The 4 methods agree in sign, and span 1.4, or 24% of ωB97M-V's value. They share the structures and the model of the water, whose errors aren't in that spread.", "in_another_continuum": {"ωB97M-V in C-PCM": 3.3}}], "free_energy's_parts_kJ_per_mol": {"ωB97M-V energy in a vacuum": 224.0, "ωB97M-V SMD solvation": -233.7, "B3LYP-D4 nuclear motion, with spin and symmetry": -23.7, "total with no outer waters": -33.4, "ωB97M-V change to the model with outer waters": 56.7, "total with 12 outer waters": 23.4}, "species": [{"species": "[MnCl₃(H₂O)₂]⁻", "spin": "sextet", "spins_tried": ["sextet"], "ωB97M-V_⟨S²⟩": 8.754, "coordination_number": 5, "shape": "trigonal bipyramidal", "opposite_each_other": ["H₂O and H₂O"], "bonds_to_the_centre": [{"donor": "Cl", "B3LYP-D4_lengths_Å": [2.396, 2.42, 2.421], "ωB97M-V_bond_orders": [0.32, 0.3, 0.3]}, {"donor": "H₂O", "B3LYP-D4_lengths_Å": [2.311, 2.311], "ωB97M-V_bond_orders": [0.12, 0.12]}], "ωB97M-V_charges_e": {"Mn": 1.31, "Cl, on average": -0.81, "H₂O, on average": 0.05}, "ωB97M-V_spin_on_the_centre": 4.76, "most_positive_proton": {"on": "O", "ωB97M-V_charge_e": 0.421, "B3LYP-D4_bond_length_Å": 0.972}, "ωB97M-V_levels_eV": {"highest filled": -9.056, "lowest empty": 0.592}, "ωB97M-V_dipole_D": 4.95, "ωB97M-V_SMD_solvation_energy_kJ_per_mol": -250.5, "B3LYP-D4_zero_point_energy_kJ_per_mol": 130.8, "symmetry_number": 6, "searched": {"relaxations by the learned potential": 704, "constitutions ranked by DFT": 21, "forms that DFT began to relax": 21}, "other_forms": [{"form": "[MnCl₃(H₂O)]⁻", "spin": "sextet", "shape": "tetrahedral", "donors": {"Cl": 3, "H₂O": 1}, "free_energy_above_it_with_no_outer_waters_kJ_per_mol": {"ωB97M-V": -3.2, "PBE0-D3(BJ)": -7.3, "r²SCAN-D4": -4.6, "LC-ωPBE-D3(BJ)": -8.8}}, {"form": "[MnCl₃(H₂O)₃]⁻", "spin": "sextet", "shape": "octahedral", "donors": {"Cl": 3, "H₂O": 3}, "free_energy_above_it_with_no_outer_waters_kJ_per_mol": {"ωB97M-V": 13.1, "PBE0-D3(BJ)": 18.0, "r²SCAN-D4": 14.8, "LC-ωPBE-D3(BJ)": 19.3}}], "forms_compared_with_outer_waters": {"about": "Each is from its own search, and as DFT left it. Their free energies are by ωB97M-V and the learned potential's vibrations, and are unsure by about 10 kJ/mol. ", "forms": [{"form": "[MnCl₃(H₂O)₂]⁻", "spin": "sextet", "shape": "trigonal bipyramidal", "donors": {"Cl": 3, "H₂O": 2}, "free_energy_kJ_per_mol": 0}, {"form": "[MnCl₃(H₂O)₃]⁻", "spin": "sextet", "shape": "octahedral", "donors": {"Cl": 3, "H₂O": 3}, "free_energy_kJ_per_mol": 2}]}, "its_clusters_with_outer_waters": [{"hydrogen_bonds_given_to_the_outer_waters": 4, "hydrogen_bonds_taken_from_them": 9, "ωB97M-V_charge_on_them_e": -0.15, "B3LYP-D4_bonds_to_the_centre_Å": {"Cl": [2.453, 2.483, 2.486], "H₂O": [2.209, 2.216]}, "ωB97M-V_chemical_potential_less_that_with_no_outer_waters_kJ_per_mol": -11.3}]}, {"species": "Cl⁻", "spin": "singlet", "ωB97M-V_most_negative_donor's_charge_e": -1.0, "ωB97M-V_levels_eV": {"highest filled": -8.9, "lowest empty": 2.17}, "ωB97M-V_dipole_D": 0.0, "ωB97M-V_SMD_solvation_energy_kJ_per_mol": -269.7, "B3LYP-D4_zero_point_energy_kJ_per_mol": 0.0, "symmetry_number": 1, "its_clusters_with_outer_waters": [{"hydrogen_bonds_given_to_the_outer_waters": 0, "hydrogen_bonds_taken_from_them": 4, "ωB97M-V_charge_on_them_e": -0.25, "ωB97M-V_chemical_potential_less_that_with_no_outer_waters_kJ_per_mol": -32.2}, {"hydrogen_bonds_given_to_the_outer_waters": 0, "hydrogen_bonds_taken_from_them": 4, "ωB97M-V_charge_on_them_e": -0.27, "ωB97M-V_chemical_potential_less_that_with_no_outer_waters_kJ_per_mol": -30.5}, {"hydrogen_bonds_given_to_the_outer_waters": 0, "hydrogen_bonds_taken_from_them": 4, "ωB97M-V_charge_on_them_e": -0.26, "ωB97M-V_chemical_potential_less_that_with_no_outer_waters_kJ_per_mol": -31.9}]}, {"species": "[MnCl₄]²⁻", "spin": "sextet", "spins_tried": ["sextet"], "ωB97M-V_⟨S²⟩": 8.755, "coordination_number": 4, "shape": "tetrahedral", "bonds_to_the_centre": [{"donor": "Cl", "B3LYP-D4_lengths_Å": [2.403, 2.403, 2.403, 2.403], "ωB97M-V_bond_orders": [0.31, 0.31, 0.31, 0.31]}], "ωB97M-V_charges_e": {"Mn": 1.25, "Cl, on average": -0.81}, "ωB97M-V_spin_on_the_centre": 4.74, "ωB97M-V_levels_eV": {"highest filled": -8.874, "lowest empty": 0.763}, "ωB97M-V_dipole_D": 0.01, "ωB97M-V_SMD_solvation_energy_kJ_per_mol": -692.3, "B3LYP-D4_zero_point_energy_kJ_per_mol": 8.7, "B3LYP-D4_symmetric_stretch_of_the_bonds_to_the_centre_cm⁻¹": 237, "symmetry_number": 12, "searched": {"relaxations by the learned potential": 704, "constitutions ranked by DFT": 14, "forms that DFT began to relax": 9}, "B3LYP-D4_harmonic_wavenumbers_cm⁻¹": "71 74 94 96 97 237 260 260 261", "B3LYP-D4_atoms_Å": "Mn 0.000 0.000 0.000; Cl 0.944 -2.207 0.111; Cl -0.505 0.773 2.218; Cl 1.578 1.494 -1.025; Cl -2.017 -0.056 -1.306", "its_clusters_with_outer_waters": [{"hydrogen_bonds_given_to_the_outer_waters": 0, "hydrogen_bonds_taken_from_them": 8, "ωB97M-V_charge_on_them_e": -0.41, "B3LYP-D4_bonds_to_the_centre_Å": {"Cl": [2.377, 2.404, 2.406, 2.42]}, "ωB97M-V_chemical_potential_less_that_with_no_outer_waters_kJ_per_mol": -4.2}], "the_first_cluster's_B3LYP-D4_atoms_Å": "Mn 0.000 0.000 0.000; Cl 0.367 -2.164 0.913; Cl -0.282 1.597 1.775; Cl 1.858 0.516 -1.463; Cl -2.019 0.041 -1.309; O 2.733 1.529 2.871; H 3.270 2.075 2.238; H 1.810 1.612 2.556; O -1.294 -3.574 -4.414; H -2.218 -3.620 -4.700; H -1.111 -2.610 -4.318; O -0.654 -0.900 -4.065; H -1.065 -0.564 -3.242; H -0.933 -0.276 -4.752; O 4.222 2.942 1.081; H 4.575 2.170 0.581; H 3.550 3.323 0.471; O 3.183 -1.179 2.288; H 2.348 -1.470 1.875; H 3.038 -0.228 2.492; O 2.300 3.658 -0.836; H 1.390 3.937 -0.551; H 2.187 2.707 -1.039; O -1.448 3.061 -2.394; H -1.725 2.187 -2.055; H -0.697 2.850 -3.002; O 2.445 4.477 -3.458; H 2.008 5.338 -3.548; H 2.437 4.286 -2.487; O -0.289 4.194 -0.164; H -0.731 3.826 -0.971; H -0.380 3.482 0.499; O 4.926 0.630 -0.327; H 5.475 0.794 -1.109; H 4.033 0.460 -0.686; O 2.979 2.365 5.485; H 2.893 3.330 5.477; H 2.885 2.099 4.539; O 0.711 2.365 -3.976; H 1.063 1.685 -3.372; H 1.329 3.127 -3.869"}], "run_times": ["a search by a learned potential (OrbMol-v2, with a cheap continuum), with single points by B3LYP-D4 in C-PCM water in PySCF, 3 runs (3 to 11 atoms): 18 to 129 s each on 8 vCPUs (AMD EPYC, Intel Xeon).", "relaxation of the likeliest forms by B3LYP-D4 in C-PCM water, in PySCF, 8 runs (5 to 13 atoms): 33 to 534 s each on 8 vCPUs (AMD EPYC, Intel Xeon).", "a search by a learned potential (OrbMol-v2, with a cheap continuum), with single points and forces by B3LYP-D4 in C-PCM water in PySCF, 2 runs (11 to 13 atoms): 151 to 187 s each on 8 vCPUs (AMD EPYC).", "a search by a learned potential (OrbMol-v2, with a cheap continuum and a closed-shell stand-in for the centre), with single points by B3LYP-D4 in C-PCM water in PySCF, 2 runs (10 to 11 atoms): 49 to 91 s each on 8 vCPUs (AMD EPYC).", "a search by a learned potential (OrbMol-v2, with a cheap continuum and a closed-shell stand-in for the centre), with single points and forces by B3LYP-D4 in C-PCM water in PySCF, 2 runs (11 to 13 atoms): 157 to 168 s each on 8 vCPUs (AMD EPYC).", "relaxation of the likeliest forms by B3LYP-D4 in C-PCM water, in PySCF (3 atoms): 17 s on 4 vCPUs (AMD EPYC).", "vibrations by B3LYP-D4 in C-PCM water, in PySCF, 3 runs (3 to 7 atoms): 5 to 151 s each on 4 vCPUs (AMD EPYC).", "def2-TZVPD single points in PySCF, in four functionals in SMD water, and in ωB97M-V also in C-PCM and a vacuum, 12 runs (1 to 13 atoms): 9 to 424 s each on 4 vCPUs (AMD EPYC, Intel Xeon).", "vibrations by B3LYP-D4 in C-PCM water, in PySCF, 2 runs (10 to 13 atoms): 129 to 226 s each on 16 vCPUs (AMD EPYC, Intel Xeon).", "a search of outer waters by a learned potential (OrbMol-v2, with a cheap continuum), 6 runs (37 to 49 atoms): 348 to 722 s each on 32 vCPUs (AMD EPYC, Intel Xeon).", "relaxation with outer waters by B3LYP-D4 in C-PCM water, in PySCF, 9 runs (37 to 49 atoms): 310 to 1,067 s each on 16 vCPUs (AMD EPYC, Intel Xeon).", "a search of outer waters by a learned potential (OrbMol-v2, with a cheap continuum), with a closed-shell stand-in for the centre, 3 runs (41 to 49 atoms): 565 to 1,011 s each on 32 vCPUs (AMD EPYC).", "def2-TZVPD single points in PySCF, in three functionals in SMD water, 3 runs (41 to 49 atoms): 721 to 1,562 s each on 16 vCPUs (AMD EPYC).", "vibrations with outer waters by B3LYP-D4 in C-PCM water, in PySCF, 8 runs (37 to 46 atoms): 642 to 1,343 s each on 32 vCPUs (AMD EPYC, Intel Xeon).", "single point by B3LYP-D4 in C-PCM water, in PySCF (1 atoms): 11 s on 4 vCPUs (AMD EPYC).", "def2-TZVPD single points in PySCF, in three functionals in SMD water, 3 runs (37 atoms): 535 to 639 s each on 8 vCPUs (AMD EPYC, Intel Xeon).", "a search for forms with more bound waters by a learned potential (OrbMol-v2, with a cheap continuum), with single points by B3LYP-D4 in C-PCM water in PySCF (11 atoms): 49 s on 8 vCPUs (AMD EPYC)."]}